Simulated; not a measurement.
{"formula": "Co(CH4O)2(C9H10ON4)2(ClO4)2", "space_group": "P-1", "property": "a calculation that gave no result", "of": {"calculation": "an absorption spectrum", "settings": {"gap": "HSE06", "wavelength": 589, "thickness": 500}}, "method": {"name": "an absorption spectrum, for the crystal as relaxed in r²SCAN+rVV10", "program": "dft"}, "notes": ["The remaining notes are on the crystal's structure and ground state.", "Without a U, the gap in r²SCAN+rVV10 of a compound with moments on an open d shell can be several times too narrow.", "r²SCAN+rVV10 can choose the wrong magnetic order, or give one to a crystal that really has none."], "caution": "The crystal's structure or ground state is in some doubt; see the notes after the results.", "structure": {"cell": {"a": 8.115, "b": 8.374, "c": 10.515, "alpha": 79.39, "beta": 90.85, "gamma": 76.49}, "sites": [["Co", "1a", 0, 0, 0], ["C", "2i", -0.0009, 0.7254, 0.3727], ["C", "2i", 0.0531, 0.207, 0.755], ["C", "2i", 0.1523, 0.6339, 0.9588], ["C", "2i", 0.1971, 0.2073, 0.8383], ["C", "2i", 0.1956, 0.8872, 0.5792], ["C", "2i", 0.2498, 0.7402, 0.5096], ["C", "2i", 0.3322, 0.2754, 0.7965], ["C", "2i", 0.3075, 0.1387, 0.0509], ["C", "2i", 0.4574, 0.2755, 0.8879], ["C", "2i", 0.4425, 0.2099, 1.0173], ["O", "2i", 0.1028, 0.3233, 0.3247], ["O", "2i", 0.1492, 0.8081, 0.9255], ["O", "2i", 0.3004, 0.3758, 0.4702], ["O", "2i", 0.2881, 0.8528, 0.7004], ["O", "2i", 0.3285, 0.4419, 0.2441], ["O", "2i", 0.385, 0.1581, 0.3522], ["N", "2i", 0.0663, 0.872, 0.1931], ["N", "2i", 0.1464, 0.7689, 0.3896], ["N", "2i", 0.1881, 0.1354, 0.9632], ["N", "2i", 0.1871, 0.8583, 0.2807], ["H", "2i", 0.0556, 0.3451, 0.5505], ["H", "2i", 0.0647, 0.6017, 0.8934], ["H", "2i", 0.0619, 0.9031, 0.5998], ["H", "2i", 0.116, 0.6082, 0.0582], ["H", "2i", 0.1953, 0.8308, 0.8394], ["H", "2i", 0.2147, 1.0017, 0.5183], ["H", "2i", 0.2808, 0.5594, 0.9535], ["H", "2i", 0.2325, 0.6257, 0.57], ["H", "2i", 0.3385, 0.3258, 0.6947], ["H", "2i", 0.2943, 0.0811, 0.1501], ["H", "2i", 0.3822, 0.7227, 0.4853], ["H", "2i", 0.4078, 0.8496, 0.6855], ["H", "2i", 0.4647, 0.7885, 0.9086], ["H", "2i", 0.4359, 0.6723, 0.142], ["Cl", "2i", 0.2783, 0.3267, 0.3468]], "relaxed_in": "r²SCAN+rVV10", "starting_structure": "a measured one from the Crystallography Open Database"}, "ground_state": {"method": "r²SCAN+rVV10", "program": "dft", "energy_above_hull_meV_per_atom": 480, "magnetic_order": "ferromagnetic", "kind_of_order_is_decided_in_this_method": false}, "notes_on_the_results": {"notes": ["The electrons settled in another state when the spectrum was calculated.", "The remaining notes are on the crystal's structure and ground state.", "Its volume ends 8% smaller than in the measured structure from which it began. The calculation leaves out thermal and zero-point expansion.", "The magnetic order is undecided, since the lowest states are too close to rank with confidence. The spins lie 8.1 Å or more apart and hardly couple, so they would be paramagnetic at all but the lowest temperatures.", "With one of its ions in another spin state, the crystal lies about as low, and the real one may be in that state."]}, "run_times": {"this_calculation": ["r²SCAN+rVV10 single point with independent-particle optics (71 atoms, 64 k-points, 300 bands, k·p interpolation between the k-points, spin-polarised): 7.1 min on 16 vCPUs (Intel Xeon).", "r²SCAN+rVV10 single point with independent-particle optics (71 atoms, 64 k-points, 1 k-point for the optics, 96 empty bands, spin-polarised): 8.2 min on 16 vCPUs (Intel Xeon).", "Together these used 4.1 vCPU-hours."]}}